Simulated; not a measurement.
{"series": "H that leaves one passivated site, to end in a nearby bond (at H120, a dangling bond on Si, backed by two Si and one O) in a stack of Al₂O₃ on Si(001), by the charge", "what_changes": "the charge", "about": "These values are gathered from the members' own records, and the series may have further members that aren't given here. A pair of members is compared in the methods that have both. The methods disagree on it if two put it in opposite orders, each by more than any stated margin, and it's otherwise too close to tell if one is within that margin. Signs are counted likewise. A percentage is null where the mean size is within the margin. Agreement between methods doesn't show that they're right.", "quantities": [{"quantity": "the reverse barrier, in eV", "methods_and_checks": [{"for": ["no added charge"], "about": "Plane-wave PAW DFT, with waves that fade out about a cutoff of 510 eV and end at 561, the one k-point (¼, ¼, ¼) and 0.01 eV of Gaussian smearing. A learned potential proposed each route, and r²SCAN and HSE06 each relaxed its ends and its elastic band, unless a member's note says otherwise. The other hybrids are single points on HSE06's path, and the other functionals on r²SCAN's. Each member has its own lowest route, so the partner atoms can differ, as well as what the series changes. A route has a start and an end. Each is this route's own local minimum, with the reactants or the products side by side, and their lowest form can lie well under it. Against 10 measured activation energies of H₂'s reaction with dangling bonds and of the H's loss, with zero-point terms, HSE06 was 0.35 eV off on average (16% of their size). That missed our marks, but beat predicting no change between like cases. The others' mean misses were: HISS 0.36 eV (17%), r²SCAN 0.39 eV (18%). At the Si and Ge of a channel, its barriers counted from H₂ in the gas were on average 0.33 eV too low (21%), and its energies to free an H atom 0.48 eV too high (18%). Some of the measured barriers count from H₂ dissolved in the oxide, which could move that first error by 0.1 eV (6%) either way. Those are all in Si, SiGe, SiC or SiO₂, and no other material's, passivant's or step's energy was checked. On Al₂O₃ on Si(001): The disorder of so small a cell leaves a built-in field of about 0.7 V/nm in the film, in HSE06, which shifts its levels with depth."}, {"for": ["+1"], "about": "Plane-wave PAW DFT, with waves that fade out about a cutoff of 510 eV and end at 561, the one k-point (¼, ¼, ¼) and 0.01 eV of Gaussian smearing. A learned potential proposed each route, and r²SCAN and HSE06 each relaxed its ends and its elastic band, unless a member's note says otherwise. The other hybrids are single points on HSE06's path, and the other functionals on r²SCAN's. Each member has its own lowest route, so the partner atoms can differ, as well as what the series changes. A route has a start and an end. Each is this route's own local minimum, with the reactants or the products side by side, and their lowest form can lie well under it. Against 10 measured activation energies of H₂'s reaction with dangling bonds and of the H's loss, with zero-point terms, HSE06 was 0.35 eV off on average (16% of their size). That missed our marks, but beat predicting no change between like cases. The others' mean misses were: HISS 0.36 eV (17%), r²SCAN 0.39 eV (18%). At the Si and Ge of a channel, its barriers counted from H₂ in the gas were on average 0.33 eV too low (21%), and its energies to free an H atom 0.48 eV too high (18%). Some of the measured barriers count from H₂ dissolved in the oxide, which could move that first error by 0.1 eV (6%) either way. Those are all in Si, SiGe, SiC or SiO₂, and no other material's, passivant's or step's energy was checked. For Al₂O₃ on Si(001), the HSE06 barrier for holes from Si into amorphous Al₂O₃, as a mean over its interfaces, is 0.44 eV (14%) under the median of 4 laboratories' measurements, which span 0.8 eV. For Al₂O₃ on Si(001), the HSE06 barrier for electrons from the valence edge of Si into amorphous Al₂O₃, as a mean over its interfaces, is 0.74 eV (22%) under the median of 2 laboratories' measurements. On Al₂O₃ on Si(001): The disorder of so small a cell leaves a built-in field of about 0.7 V/nm in the film, in HSE06, which shifts its levels with depth."}], "members": [{"member": "no added charge", "note": "It breaks Si2–H256 and Si7–Si10. It forms Si7–H256 and Si10–H256.", "HSE06": 0.62, "HISS": 0.73, "r²SCAN": 0.61, "RPBE": 0.52}, {"member": "+1", "note": "It breaks Si2–H256 and Si7–Si10. It forms Si7–H256 and Si10–H256.", "HSE06": 0.59, "HISS": 0.73, "r²SCAN": 0.56}], "agreement": {"margin": 0.05, "all methods": {"on_each_member's_sign": {"agree": 2, "disagree": 0}, "on_each_pair's_order": {"agree": 0, "disagree": 0, "too_close_to_tell": 1}}, "HISS against HSE06": {"on_each_member's_sign": {"agree": 2, "disagree": 0}, "on_each_pair's_order": {"agree": 0, "disagree": 0, "too_close_to_tell": 1}, "mean_difference": 0.125, "mean_absolute_difference_as_percent_of_the_mean_size": 20.7, "mean_absolute_difference_in_changes_between_members_as_percent_of_their_mean_size": null}, "r²SCAN against HSE06": {"on_each_member's_sign": {"agree": 2, "disagree": 0}, "on_each_pair's_order": {"agree": 0, "disagree": 0, "too_close_to_tell": 1}, "mean_difference": -0.02, "mean_absolute_difference_as_percent_of_the_mean_size": 3.3, "mean_absolute_difference_in_changes_between_members_as_percent_of_their_mean_size": null}}}, {"quantity": "the top's height over the separated reactants, with the site neutral, any molecule in the gas and any carrier at the band edge of Si, in eV", "methods_and_checks": [{"for": ["no added charge"], "about": "Plane-wave PAW DFT, with waves that fade out about a cutoff of 510 eV and end at 561, the one k-point (¼, ¼, ¼) and 0.01 eV of Gaussian smearing. A learned potential proposed each route, and r²SCAN and HSE06 each relaxed its ends and its elastic band, unless a member's note says otherwise. The other hybrids are single points on HSE06's path, and the other functionals on r²SCAN's. Each member has its own lowest route, so the partner atoms can differ, as well as what the series changes. A route has a start and an end. Each is this route's own local minimum, with the reactants or the products side by side, and their lowest form can lie well under it. Against 10 measured activation energies of H₂'s reaction with dangling bonds and of the H's loss, with zero-point terms, HSE06 was 0.35 eV off on average (16% of their size). That missed our marks, but beat predicting no change between like cases. The others' mean misses were: HISS 0.36 eV (17%), r²SCAN 0.39 eV (18%). At the Si and Ge of a channel, its barriers counted from H₂ in the gas were on average 0.33 eV too low (21%), and its energies to free an H atom 0.48 eV too high (18%). Some of the measured barriers count from H₂ dissolved in the oxide, which could move that first error by 0.1 eV (6%) either way. Those are all in Si, SiGe, SiC or SiO₂, and no other material's, passivant's or step's energy was checked. On Al₂O₃ on Si(001): The disorder of so small a cell leaves a built-in field of about 0.7 V/nm in the film, in HSE06, which shifts its levels with depth."}, {"for": ["+1"], "about": "Plane-wave PAW DFT, with waves that fade out about a cutoff of 510 eV and end at 561, the one k-point (¼, ¼, ¼) and 0.01 eV of Gaussian smearing. A learned potential proposed each route, and r²SCAN and HSE06 each relaxed its ends and its elastic band, unless a member's note says otherwise. The other hybrids are single points on HSE06's path, and the other functionals on r²SCAN's. Each member has its own lowest route, so the partner atoms can differ, as well as what the series changes. A route has a start and an end. Each is this route's own local minimum, with the reactants or the products side by side, and their lowest form can lie well under it. Against 10 measured activation energies of H₂'s reaction with dangling bonds and of the H's loss, with zero-point terms, HSE06 was 0.35 eV off on average (16% of their size). That missed our marks, but beat predicting no change between like cases. The others' mean misses were: HISS 0.36 eV (17%), r²SCAN 0.39 eV (18%). At the Si and Ge of a channel, its barriers counted from H₂ in the gas were on average 0.33 eV too low (21%), and its energies to free an H atom 0.48 eV too high (18%). Some of the measured barriers count from H₂ dissolved in the oxide, which could move that first error by 0.1 eV (6%) either way. Those are all in Si, SiGe, SiC or SiO₂, and no other material's, passivant's or step's energy was checked. For Al₂O₃ on Si(001), the HSE06 barrier for holes from Si into amorphous Al₂O₃, as a mean over its interfaces, is 0.44 eV (14%) under the median of 4 laboratories' measurements, which span 0.8 eV. For Al₂O₃ on Si(001), the HSE06 barrier for electrons from the valence edge of Si into amorphous Al₂O₃, as a mean over its interfaces, is 0.74 eV (22%) under the median of 2 laboratories' measurements. On Al₂O₃ on Si(001): The disorder of so small a cell leaves a built-in field of about 0.7 V/nm in the film, in HSE06, which shifts its levels with depth."}], "members": [{"member": "no added charge", "note": "It breaks Si2–H256 and Si7–Si10. It forms Si7–H256 and Si10–H256.", "HSE06": 2.71, "HISS": 2.96, "r²SCAN": 2.64, "RPBE": 2.5}, {"member": "+1", "note": "It breaks Si2–H256 and Si7–Si10. It forms Si7–H256 and Si10–H256.", "HSE06": 2.31, "HISS": 2.33, "r²SCAN": 2.43}], "agreement": {"margin": 0.05, "all methods": {"on_each_member's_sign": {"agree": 2, "disagree": 0}, "on_each_pair's_order": {"agree": 1, "disagree": 0}}, "HISS against HSE06": {"on_each_member's_sign": {"agree": 2, "disagree": 0}, "on_each_pair's_order": {"agree": 1, "disagree": 0}, "mean_difference": 0.135, "mean_absolute_difference_as_percent_of_the_mean_size": 5.4, "mean_absolute_difference_in_changes_between_members_as_percent_of_their_mean_size": 57.5}, "r²SCAN against HSE06": {"on_each_member's_sign": {"agree": 2, "disagree": 0}, "on_each_pair's_order": {"agree": 1, "disagree": 0}, "mean_difference": 0.025, "mean_absolute_difference_as_percent_of_the_mean_size": 3.8, "mean_absolute_difference_in_changes_between_members_as_percent_of_their_mean_size": 47.5}}}]}